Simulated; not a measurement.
{"formula": "Ce4ThN5H4", "space_group": "I-4", "property": "band gap", "method": {"name": "HSE06, without phonons or spin–orbit coupling, but for the values that name the coupling", "program": "dft", "known_error": "We have no test on such magnets, and in our tests on 44 magnetic insulators of 3d metals HSE06 missed the measured gap by 0.7 eV on average."}, "notes": ["The least direct gap is taken within one spin.", "That is with the moments along c, and is only an estimate, since a magnet's band edges may be other states in the two methods.", "Coordinates of k are in the reciprocal axes of the conventional cell.", "The remaining notes are on the crystal's structure and ground state.", "r²SCAN leaves the 4f electron of trivalent Ce at the Fermi level, which can make an insulator a metal. A partly filled 4f shell has several states in r²SCAN, and a calculation can end in one that is up to 0.1 eV per atom above the lowest.", "r²SCAN can choose the wrong magnetic order, or give one to a crystal that really has none."], "caution": "The crystal's structure or ground state is in some doubt; see the notes after the results.", "structure": {"cell": {"a": 8.638, "c": 5.484}, "sites": [["Ce", "8g", 0.1023, 0.2973, 0.4929], ["Th", "2a", 0, 0, 0], ["N", "2c", 0, 0.5, 0.25], ["N", "8g", 0.1008, 0.7944, 0.7454], ["H", "8g", 0.0997, 0.8001, 0.2522]], "relaxed_in": "r²SCAN", "starting_structure": "a calculated one, made by putting other elements into a structure from the Materials Project or the Crystallography Open Database and relaxing it with the learned potential PET-OMat"}, "values": {"band_gap_eV": 0.31, "gap_type": "indirect", "valence_top_at": "Γ", "conduction_bottom_at": "zone-boundary point k = (1, 0, 0)", "least_direct_gap_eV": 0.45, "least_direct_gap_at": "zone-boundary point k = (1, 0, 0)", "band_gap_with_spin_orbit_eV": 0.3, "sizes_of_the_largest_moments_within_atomic_spheres_μB": {"Ce": 0.24}}, "ground_state": {"method": "r²SCAN", "program": "dft", "energy_above_hull_meV_per_atom": 27, "band_gap_eV": 0.19, "band_gap_with_spin_orbit_eV": 0.18, "magnetic_order": "ferromagnetic", "kind_of_order_is_decided_in_this_method": false}, "notes_on_the_results": {"notes": ["Both edges belong to the majority spin.", "The gap with spin–orbit coupling is HSE06's, less the 0.01 eV that the coupling takes from the gap in r²SCAN on this structure.", "The coupling changes the ground state's gap by at most a third, and on average narrows its direct gaps by under a third of the least one, so the bands are taken not to be inverted by it.", "The remaining notes are on the crystal's structure and ground state.", "The magnetic order is undecided, since the lowest states are too close to rank with confidence."]}, "run_times": {"this_property": ["HSE06 single point with band energies, 3 runs (14 atoms, 45 k-points, spin-polarised): from 2.6 min (bands at 3 k-points) to 5.9 min (bands at 5 k-points) on 16 vCPUs (Intel Xeon), summing to 13 min.", "PBEsol+U single point, 2 runs (14 atoms, 3×3×3 k-mesh, spin-polarised): 35 to 43 s each on 4 vCPUs (Intel Xeon).", "PBEsol+U search for the lowest filling of the orbitals (14 atoms, 3×3×3 k-mesh, spin-polarised, light settings): 4.3 min on 4 vCPUs (Intel Xeon).", "Together these used 3.8 vCPU-hours."]}}